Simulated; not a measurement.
{"formula": "AgBr", "space_group": "Fm-3m", "property": "sound speeds, the Debye temperature, and rough estimates of the thermal conductivity", "method": {"name": "Christoffel's equation for sound, starting from the crystal as relaxed in r²SCAN+D4", "program": "dft", "run_in": "r²SCAN+D4", "by_quantity": ["Debye temperature, longitudinal speed of sound, transverse speed of sound: r²SCAN+D4, from the elastic constants"], "in_general": "The elastic constants, from strained cells in the ground state's own method, give the speeds and the Debye temperature. Cahill's model gives the conductivity of a glass, and Slack's formula a rough one for the crystal, with no scattering calculated and the anharmonicity guessed from Poisson's ratio. In our test on 51 measured crystals, with r²SCAN's elastic constants, Slack's was typically off by a factor of 2.6, either way. The ground state's own program gives the stresses. Our own scripts fit the elastic constants to them, and apply the published formulas."}, "values": {"longitudinal_sound_speed_of_a_polycrystal_in_km/s": 3.08, "shear_sound_speed_of_a_polycrystal_in_km/s": 1.27, "Debye_mean_of_the_sound_speeds_in_km/s": 1.41, "highest_sound_speed_in_any_direction_in_km/s": 3.32, "lowest_sound_speed_in_any_direction_in_km/s": 1.05, "acoustic_impedance_of_a_polycrystal_in_MRayl": 20.2, "Debye_temperature_from_the_elastic_constants_in_K": 146, "least_lattice_thermal_conductivity_at_300_K_by_Cahill's_model_in_W/(m_K)": 0.37, "lattice_thermal_conductivity_at_300_K_by_Slack's_formula_in_W/(m_K)": 0.8}, "structure": {"cell": {"a": 5.753}, "sites": [["Ag", "4a", 0, 0, 0], ["Br", "4b", 0.5, 0.5, 0.5]], "relaxed_in": "r²SCAN+D4", "starting_structure": "a measured one from the Crystallography Open Database"}, "notes_on_the_results": {"notes": ["Sound, from the elastic constants by the DFT code's r²SCAN+D4: in a polycrystal 3.08 km/s lengthwise and 1.27 in shear, from a bulk modulus of 48.1 GPa, a shear modulus of 10.6 GPa and a density of 6.55 g/cm³. Its acoustic impedance is 20.2 MRayl.", "The three waves' speeds in km/s are 3.32, 1.05 and 1.05 along a. Over all directions they range from 1.05 to 3.32.", "Debye temperature: 146 K, from a mean speed of 1.41 km/s, which is over the single crystal's directions and weights the slowest waves most.", "Cahill's model gives 0.37 W/(m K) at 300 K for the conductivity that its lattice would have as a glass, which is roughly the least that it could have.", "Slack's formula gives 0.76 W/(m K) at 300 K, for 2 atoms in the primitive cell and a Grüneisen parameter of 2.60, which is only guessed from Poisson's ratio, 0.40. No scattering of phonons was calculated.", "A scan of these strained cells with the program dftd4 found no sharp step in D4."]}, "run_times": {"this_calculation": ["r²SCAN+D4 relaxation in a fixed cell for the elastic constants, 3 runs (2 atoms, 7×7×7 k-mesh, 1 step): 2 to 4 s each on 4 vCPUs (Intel Xeon), summing to 9 s.", "dftd4, D4 dispersion coefficients under strain (2 atoms): 1 s on 4 vCPUs (AMD EPYC).", "Together these used 40 vCPU-seconds."]}}